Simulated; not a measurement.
{"formula": "SrAl2Si2O8", "space_group": "P-3c1", "property": "orbital make-up of the electronic states", "method": {"name": "r²SCAN, with Löwdin's projections of the states", "program": "our DFT code", "known_error": "In our tests on 61 crystals, our DFT code and VASP agreed within 0.05 eV on a centre and 1 point on a share nine times in ten, but another choice of orbitals often changes a share by 10 to 60% of itself, and typically moves a centre by 0.1 eV, or by 0.3 for an early metal's d and 0.7 for a metal's p."}, "notes": ["Our DFT code projects the states on free atoms' orbitals, made orthogonal by Löwdin's method, and our own script averages over energy, so counts and shares are approximate.", "A shell's centre is the mean energy of the middle 80% of its filled states, over all its element's atoms, and its marks are the means around their 10% and 90% points. Its count includes its share of the bonds, so a formally empty shell has one too.", "What a shell has below the lowest energy that is counted, as in the 2s bands of N, O and F, is left out, so its count can be short.", "Energies are from the valence-band top, and states are counted down to −12 eV. A shell may have gaps between its marks, so its centre is a mean and needn't be a level. Weight in a distant band can pull a mark far out, and the centre too.", "The shares of the highest filled and the lowest empty state are means over any states that are degenerate with them. Those within 0.3 eV can differ, since a flatter band nearby can outweigh that state.", "The empty d shell of Sr is projected on for the shares, and not for the counts.", "The d shell of Sr is wide enough to take in part of the neighbours' states, so its weight in the filled states can be too high.", "The remaining notes are on the crystal's structure and ground state.", "The gap in r²SCAN is typically 20 to 30% too narrow, by our tests."], "caution": "Some of these results are doubtful; see the notes after them.", "values": {"filled_shells": {"Al 3p": {"electrons_per_atom": 0.7, "centre_eV": -3.46, "lower_mark_eV": -5.5, "upper_mark_eV": -1.2}, "Si 3p": {"electrons_per_atom": 0.9, "centre_eV": -3.96, "lower_mark_eV": -5.2, "upper_mark_eV": -1.9}, "O 2p": {"electrons_per_atom": 5.2, "centre_eV": -2.38, "lower_mark_eV": -5.3, "upper_mark_eV": -0.4}}, "shares_within_0.3_eV_of_the_valence_band_top_percent": {"O 2p": 97, "Al 3p": 1, "Si 3p": 1, "the rest": 1}, "shares_within_0.3_eV_of_the_conduction_band_bottom_percent": {"Al 3p": 3, "O 2p": 2, "Sr 4d": 2, "Si 3p": 1, "the rest": 93}, "shares_of_the_highest_filled_state_percent": {"O 2p": 99, "the rest": 1}, "shares_of_the_lowest_empty_state_percent": {"Sr 4d": 1, "Al 3p": 1, "the rest": 97}}, "structure": {"cell": {"a": 5.195, "c": 15.22}, "sites": [["Sr", "2b", 0, 0, 0], ["Al", "4d", "1/3", "2/3", 0.1446], ["Si", "4d", "1/3", "2/3", 0.3606], ["O", "4d", "1/3", "2/3", 0.2565], ["O", "12g", 0.0124, 0.41, 0.3993]], "relaxed_in": "r²SCAN", "starting_structure": "a calculated one from the Materials Project"}, "ground_state": {"method": "r²SCAN", "program": "our DFT code", "energy_above_hull_meV_per_atom": 8, "magnetic_order": "none"}, "notes_on_the_results": {"notes": ["The rest of the states lies in shells that aren't named, such as most elements' outer s, or in no orbital, as between the atoms. At the conduction-band bottom it is so large that the named shells are a poor description. Most metals' empty p shells aren't projected on, so their neighbours' counts and shares take in part of that weight.", "The remaining notes are on the crystal's structure and ground state.", "The crystal lies 8 meV per atom above another structure of this formula, one from OQMD in space group P2_1/c."]}, "run_times": {"this_property": ["Our DFT code, r²SCAN single point with density of states, 2 runs (26 atoms, 108 k-points, 676-point k-mesh for the density of states): 28 to 34 s each on 16 vCPUs (AMD EPYC).", "Of these, the runs added for the analysis of the shells (methods run: r²SCAN) used 9.1 vCPU-minutes.", "Of these, the runs added for the analysis of the band edges (methods run: r²SCAN) used 7.5 vCPU-minutes.", "A calculation may also rest on runs that weren't added for it."]}}